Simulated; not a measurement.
{"formula": "CdSe", "space_group": "P6_3mc", "property": "the optical frequencies, with the atoms that move in each", "method": {"name": "lattice dynamics at Γ, starting from the crystal as relaxed in rev-vdW-DF2", "program": "VASP 6.6.1", "run_in": "rev-vdW-DF2", "as_run": ["VASP calculated the vibrations at Γ from displacements in rev-vdW-DF2, for the relaxed crystal."], "in_general": "The harmonic frequencies at the zone centre of the primitive cell are calculated in the ground state's own method and magnetic order, for a metal or an insulator. They leave out the longitudinal shift, anharmonicity and the rest of the zone, so they can't show that a crystal is stable. Against 15 or more crystals' measurements, r²SCAN's and HSE06's highest frequency was typically 2 or 3% off, more if soft. Our DFT code gives the force constants, or VASP the forces on displaced atoms, from which our own scripts take them. The scripts impose the crystal's symmetry and the acoustic sum rule, and find the modes."}, "notes": ["VASP calculated the vibrations at Γ from displacements in rev-vdW-DF2, for the relaxed crystal."], "values": {"lowest_optical_vibration_at_Γ_in_cm⁻¹": 30, "highest_vibration_at_Γ_without_the_longitudinal_shift_in_cm⁻¹": 179}, "structure": {"cell": {"a": 4.344, "c": 7.103}, "sites": [["Cd", "2b", "1/3", "2/3", 0], ["Se", "2b", "1/3", "2/3", 0.3751]], "relaxed_in": "rev-vdW-DF2", "starting_structure": "a measured one from the Crystallography Open Database"}, "notes_on_the_results": {"notes": ["Optical vibrations at Γ in cm⁻¹, each with the element that has the largest share of its kinetic energy: 30 (×2, 65% Cd), 119 (85% Cd), 160 (59% Se), 164 (×2, 59% Se), 167 (×2, 65% Se), 179 (85% Se). In a polar crystal these are the transverse frequencies.", "Each element's frequency in cm⁻¹, if one of its atoms moved in every primitive cell, all in step, with the other atoms held, as a root mean square over sites and directions: Cd 108 and Se 137. The root mean square of all the frequencies at Γ, with the three acoustic ones as zero, is 123 cm⁻¹."]}, "run_times": {"this_calculation": ["VASP, rev-vdW-DF2 forces in one displaced cell for Γ phonons, 8 runs (4 atoms): from 77 s (486 k-points) to 3.5 min (1,764 k-points) on 16 vCPUs, summing to 16 min."]}}